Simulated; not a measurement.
{"formula": "Mg2TaVO6", "space_group": "R3", "property": "lattice thermal conductivity", "of": {"temperature_K": 600}, "method": {"name": "the phonons' Boltzmann equation with three-phonon, four-phonon and isotope scattering but none by spins, and wave-like tunnelling between branches, on forces from r²SCAN+U", "program": "The DFT code, phono3py 4.13 and FourPhonon 1.3, with our own scripts for the force constants", "known_error": "In our test of r²SCAN near 300 K on 7 crystals with such strongly damped phonons, it was typically a factor of 1.4 from the measured value, and mostly too low. None of those was a metal or a magnet, or held hydrogen."}, "notes": ["Ta and V are ordered here on sites with like surroundings, over which a real sample may mix them at random. The conductivity is the ordered model's. Scattering by disorder is left out, so the disordered alloy's may be several times lower, above all where it mixes unlike masses.", "The conductivity is a mean over directions, for the perfect lattice as it is at 0 K, whether or not that survives to this temperature.", "The force constants were fitted to the forces in 70 randomly displaced supercells, with Born charges found by perturbation theory with PBEsol+U, on the crystal as relaxed in that, with a U of 2.4 eV on V.", "The strongest bonds set the cubic forces' share, which says little of a loosely held atom.", "The carriers' medians are weighted by the heat that each mode carries, and that of the free path needn't be the product of the other two. These medians follow whichever modes still carry the heat, so more scattering can raise them.", "Branches are counted from the lowest at each wavevector.", "The phonons' mesh has 1,089 wavevectors, and a listed mode's share of the heat is that of all its equivalent wavevectors together. The modes nearest Γ also stand for the longer waves that the mesh misses, so their shares, and those of the lowest frequencies, depend on the mesh.", "Tunnelling between branches is in the conductivity, and is left out of the shares of the heat and of the medians.", "An element's sites are numbered in the order in which the structure lists them.", "The heat capacity and the diffusivity too are the vibrations' alone.", "Wavevectors q are in the reciprocal axes of the conventional cell.", "The values leave out spin–orbit coupling.", "The remaining notes are on the crystal's structure and ground state.", "In our tests on oxides, the gap in r²SCAN with a U missed measured ones by 0.5 eV on average, and was about as often too wide as too narrow.", "r²SCAN+U can choose the wrong magnetic order, or give one to a crystal that really has none."], "caution": "Some of these results are doubtful; see the notes after them.", "structure": {"cell": {"a": 5.14, "c": 13.871}, "sites": [["Mg", "3a", 0, 0, 0], ["Mg", "3a", 0, 0, 0.4962], ["Ta", "3a", 0, 0, 0.207], ["V", "3a", 0, 0, 0.7078], ["O", "9b", 0.0398, 0.3482, 0.2744], ["O", "9b", 0.0426, 0.6855, 0.776]], "relaxed_in": "r²SCAN+U (U = 1 eV on V)", "starting_structure": "a calculated one from the Alexandria database"}, "values": {"conductivity_W_per_m_K": 3.5, "conductivity_by_axis_W_per_m_K": {"a": 3.6, "b": 3.6, "c": 3.4}, "isotopically_pure_conductivity_W_per_m_K": 3.5, "conductivity_in_100_nm_grains_W_per_m_K": 2.8, "conductivity_by_axis_within_one_100_nm_grain_W_per_m_K": {"a": 2.9, "b": 2.9, "c": 2.5}, "frequency_below_which_heat_is_carried_in_100_nm_grains_cm-1": {"50%": 79, "90%": 293}, "percent_of_heat_by_the_lowest_three_branches_in_100_nm_grains": 84, "lattice_thermal_diffusivity_mm2_per_s": 0.98, "isochoric_heat_capacity_MJ_per_m3_K": 3.62, "heat_carriers": {"median_free_path_nm": 25, "median_speed_km_per_s": 3.8, "median_lifetime_ps": 4.7, "percent_of_heat_capacity_that_carries_half_the_heat": 0.32}, "frequency_below_which_heat_is_carried_cm-1": {"50%": 65, "90%": 199}, "percent_of_heat_by_frequency_cm-1": {"0 to 50": 26, "50 to 100": 50, "100 to 150": 12, "150 to 200": 1, "200 to 250": 1, "250 to 300": 2, "300 to 350": 2, "over 350": 5}, "percent_of_heat_by_branch": {"1": 20, "2": 37, "3": 31, "4": 1, "5": 1, "6": 1, "7 to 30": 9}, "modes_that_carry_the_most_heat": [{"branch": 3, "at": "q = (1/11, 0, 0)", "equivalent_wavevectors": 6, "frequency_cm-1": 51, "speed_km_per_s": 7.2, "lifetime_ps": 14, "percent_of_heat": 9.4}, {"branch": 2, "at": "q = (1/11, 0, 0)", "equivalent_wavevectors": 6, "frequency_cm-1": 29, "speed_km_per_s": 4.1, "lifetime_ps": 29, "percent_of_heat": 6.2}, {"branch": 2, "at": "q = (1/11, 0, 1/3)", "equivalent_wavevectors": 6, "frequency_cm-1": 43, "speed_km_per_s": 3.9, "lifetime_ps": 29, "percent_of_heat": 5.9}, {"branch": 3, "at": "q = (0, 0, 1/3)", "equivalent_wavevectors": 2, "frequency_cm-1": 57, "speed_km_per_s": 6.8, "lifetime_ps": 19, "percent_of_heat": 5.2}, {"branch": 2, "at": "q = (0, 1/11, 1/3)", "equivalent_wavevectors": 6, "frequency_cm-1": 44, "speed_km_per_s": 4.0, "lifetime_ps": 17, "percent_of_heat": 3.6}, {"branch": 1, "at": "q = (1/11, 0, 0)", "equivalent_wavevectors": 6, "frequency_cm-1": 24, "speed_km_per_s": 3.8, "lifetime_ps": 14, "percent_of_heat": 2.7}, {"branch": 3, "at": "q = (1/11, 0, 1/3)", "equivalent_wavevectors": 6, "frequency_cm-1": 74, "speed_km_per_s": 6.5, "lifetime_ps": 4.6, "percent_of_heat": 2.5}, {"branch": 3, "at": "q = (0, 1/11, 1/3)", "equivalent_wavevectors": 6, "frequency_cm-1": 73, "speed_km_per_s": 6.5, "lifetime_ps": 3.9, "percent_of_heat": 2.2}], "heat_capacity_weighted_anharmonic_linewidth_percent_of_frequency": 4.9, "cubic_forces_at_classical_thermal_displacements_percent_of_harmonic": 23, "four_phonon_percent_of_heat_carrying_phonons_scattering": 7, "tunnelling_percent_of_conductivity": 24}, "ground_state": {"method": "r²SCAN+U", "program": "dft", "energy_above_hull_meV_per_atom": 32, "magnetic_order": "antiferromagnetic"}, "notes_on_the_results": {"notes": ["The forces are those of the antiferromagnetic state that was calculated, at 0 K. Its spins or orbitals then have less symmetry than the crystal, so the fit averages the force constants over their domains, and misses the harmonic forces by 1.0%. Heat that the spins carry is left out, and so is their scattering of phonons. That scattering would lower the lattice's part, above all where the spins are disordered. In our test at 300 K, MnF₂, MnO and MnTe, and NiO and Fe₂O₃ with a U, came out at 0.7 to 1.4 times their measured conductivities, but Cr₂O₃ at 3.4 times.", "The conductivity would be 6% higher without four-phonon scattering, and unchanged in the relaxation-time approximation.", "Our own correction for the longest sound waves, which phono3py's mesh samples poorly, gives 13% of the conductivity.", "The grains' walls are taken to scatter every phonon. The conductivity in grains includes 0.86 W/(m K) of tunnelling, which was calculated again with the walls' scattering added to the modes' widths. The values by axis within one grain include tunnelling.", "Tunnelling isn't calculated again for the mean values without four-phonon scattering and with one isotope of each element, but is held at 0.86 W/(m K).", "By the fitted force constants, the lowest optical mode at Γ is 195 cm⁻¹, moving the atoms mostly along c, with 48% of its kinetic energy on Mg (45% on Mg2), 31% on Ta and 11% on V; and the lowest mode of the waves that double the cell, at q = (0, 0, 3/2), is 102 cm⁻¹, moving the atoms mostly perpendicular to c, with 66% of its kinetic energy on Ta, 22% on O (15% on O1) and 11% on Mg. A mode can be low because its atoms are heavy, so these shares needn't show which atom is held most loosely.", "At 600 K its phonons are strongly damped. Heat then also shifts their frequencies, which is left out, and can change the value by a third or more.", "A separate calculation of its harmonic spectrum, by frozen waves, found no imaginary mode at its own wavevectors."]}, "run_times": {"this_property": ["Drawing of randomly displaced supercells: 3 s on 4 vCPUs (AMD EPYC).", "r²SCAN+U single point, 74 runs (spin-polarised): from 26 s (60 atoms, 2×2×2 k-mesh) to 4.0 min (100 atoms, 18 k-points) on 16 vCPUs, summing to 1.7 h.", "PBEsol+U single point, 4 runs (20 atoms, spin-polarised): from 12 s (24 k-points, light settings) to 26 s (60 k-points) on 4 vCPUs (AMD EPYC), summing to 77 s.", "PBEsol+U single point (20 atoms, 192 k-points, spin-polarised): 25 s on 16 vCPUs (AMD EPYC).", "PBEsol+U search for the lowest filling of the orbitals, 2 runs (20 atoms, 18 k-points, spin-polarised, light settings): 10 to 66 s each on 4 vCPUs (AMD EPYC).", "PBEsol+U relaxation (20 atoms, 60 k-points, spin-polarised, 6 steps): 18 s on 16 vCPUs (AMD EPYC).", "PBEsol+U single point with band energies, 2 runs (20 atoms, 192 k-points, spin-polarised): 25 s (bands at 22 k-points) and 35 s (bands at 132 k-points) on 16 vCPUs (AMD EPYC).", "PBEsol+U DFPT permittivity and Born charges with their ground state (20 atoms, 80 k-points, further k-points of its own for the field's response, spin-polarised): 1.7 min on 16 vCPUs (AMD EPYC).", "phono3py and FourPhonon, phonon Boltzmann transport with three-phonon scattering and randomly sampled four-phonon processes, after a fit of force constants to given forces (10 atoms, 1,089 three-phonon q-points): 5.6 min on 16 vCPUs (AMD EPYC).", "Together these used 31 vCPU-hours."]}}